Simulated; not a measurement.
{"formula": "C12H12CoN10O2", "space_group": "Aea2", "property": "refractive index and optical absorption", "method": {"name": "r²SCAN+rVV10 by independent particles, moved to HSE06's gap, without excitons, local fields, phonons or spin–orbit coupling", "program": "dft", "known_error": "We have no test on magnets, and in our tests on 54 other crystals with direct gaps over 1.2 eV, it missed the refractive index measured below the gap by 3% on average."}, "notes": ["The onsets share the error of HSE06's gap. In our tests on 44 magnetic insulators of 3d metals, HSE06 missed the measured gap, mostly an edge of absorption, by 0.7 eV on average, and was usually too wide.", "Coordinates of k are in the reciprocal axes of the conventional cell.", "The remaining notes are on the crystal's structure and ground state.", "Without a U, the gap in r²SCAN+rVV10 of a compound with moments on an open d shell can be several times too narrow.", "r²SCAN+rVV10 can choose the wrong magnetic order, or give one to a crystal that really has none."], "caution": "Some of these results are doubtful; see the notes after them.", "structure": {"cell": {"a": 12.401, "b": 15.98, "c": 7.363}, "sites": [["Co", "4a", 0, 0, 0.0064], ["C", "8b", 0.0278, 0.1857, 0.1044], ["C", "8b", 0.0693, 0.2661, 0.0997], ["C", "8b", 0.1449, 0.1404, 0.8836], ["C", "8b", 0.1559, 0.2827, 0.984], ["C", "8b", 0.1935, 0.2181, 0.8737], ["C", "8b", 0.2124, 0.3625, 0.9909], ["O", "4a", 0, 0, 0.2916], ["O", "4a", 0, 0, 0.7323], ["N", "8b", 0.064, 0.1235, 0.999], ["N", "8b", 0.1595, 0.4488, 0.5075], ["N", "8b", 0.1696, 0.4363, 0.0422], ["N", "8b", 0.1816, 0.3693, 0.4661], ["N", "8b", 0.2481, 0.4894, 0.5521], ["H", "8b", 0.0368, 0.33, 0.6969], ["H", "8b", 0.0567, 0.4733, 0.1576], ["H", "8b", 0.0392, 0.3134, 0.1918], ["H", "8b", 0.0585, 0.4807, 0.8693], ["H", "8b", 0.1721, 0.0897, 0.7976], ["H", "8b", 0.2608, 0.2279, 0.783]], "relaxed_in": "r²SCAN+rVV10", "starting_structure": "a measured one from the Crystallography Open Database"}, "values": {"refractive_index_at_long_wavelengths": 1.72, "electronic_permittivity": 2.96, "refractive_index_at_589_nm": 1.75, "refractive_index_at_589_nm_by_polarisation": {"along a": 1.77, "along b": 1.88, "along c": 1.59}, "birefringence_at_long_wavelengths": 0.262, "birefringence_at_589_nm": 0.288, "abbe_number": 34, "onset_of_direct_absorption_at_1_per_μm_eV": 3.93, "onset_above_band_gap_eV": 0.06, "onset_of_direct_absorption_at_10_per_μm_eV": 4.76, "direct_absorption_at_589_nm_per_μm": 0, "efficiency_of_an_ideal_solar_cell_0.5_μm_thick_by_direct_absorption_percent": 0.1}, "ground_state": {"method": "r²SCAN+rVV10", "program": "dft", "energy_above_hull_meV_per_atom": 240, "magnetic_order": "ferromagnetic", "kind_of_order_is_decided_in_this_method": false}, "notes_on_the_results": {"notes": ["Every transition is moved up by 2.31 eV, which makes the least direct gap 3.92 eV, as in HSE06. The band gap in HSE06 is 3.87 eV, and without a phonon or the flip of a spin nothing is absorbed between the two.", "The transition across r²SCAN+rVV10's least direct gap, at a point near k = (0, 1, 0.27), is weak: its Kane energy 2|p|²/m is 0.06 eV, as a mean over polarisations (0.00 along a, 0.17 along b and 0.00 along c). That is summed over the 2 transitions within about 0.03 eV of the lowest. The first transition at that point whose mean Kane energy is 1 eV or more lies 2.20 eV higher.", "Some polarisation reaches 1 per μm at 3.92 eV, but from 4.11 to 4.67 eV none does, and only at 5.52 eV do they all. By axis, it is first reached at 3.97 eV along a, 3.92 eV along b and 5.52 eV along c. In between, the strongest absorption falls back to 0.00 per μm, at 4.28 eV.", "Up to 11 eV, the mean ε₂, smoothed by 0.1 eV, has 5 peaks, of which the lowest in energy and the most prominent are 0.88 at 4.9 eV, 5.6 at 6.6 eV, 4.0 at 7.6 eV and 2.5 at 9.3 eV.", "The shift exceeds the gap that it corrects, so the strength of the absorption near the edge is uncertain. Where that absorption is strong, the index is uncertain too, even at long wavelengths. In a magnet one shift for all transitions is crude, and those within an ion's own shell, which colour many such crystals, are missing. Local fields would lower the index and the absorption most for light polarised perpendicular to its layers. In our tests on four layered semiconductors, that index less the one within the layers was 0.2 to 0.6 too high, so a large birefringence may be half the real one, and a small one many times too small or of the wrong sign.", "A weaker band lies below the main absorption, and the onset at 1 per μm may be either's.", "The remaining notes are on the crystal's structure and ground state.", "The magnetic order is undecided, since the lowest states are too close to rank with confidence. The spins lie 7.2 Å or more apart and hardly couple, so they would be paramagnetic at all but the lowest temperatures.", "The gap depends on the order: in r²SCAN+rVV10 and on the same k-points, another state, with opposed spins and no net moment, has a gap that is 0.05 eV wider."]}, "run_times": {"this_property": ["HSE06 single point with band energies (74 atoms, 12 k-points, bands at 5 k-points, spin-polarised): 4.1 min on 32 vCPUs (Intel Xeon).", "r²SCAN+rVV10 single point with independent-particle optics (74 atoms, 108 k-points, 329 bands, k·p interpolation between the k-points, spin-polarised): 4.0 min on 16 vCPUs (AMD EPYC).", "r²SCAN+rVV10 single point with independent-particle optics (74 atoms, 108 k-points, 1 k-point for the optics, 106 empty bands, spin-polarised): 5.6 min on 16 vCPUs (AMD EPYC).", "Together these used 4.7 vCPU-hours."]}}